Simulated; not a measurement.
{"formula": "LuIr2", "space_group": "Fd-3m", "property": "electric field gradients and quadrupole couplings", "method": {"name": "r²SCAN", "program": "dft", "known_error": "These runs use's own PAW data, which differ from the ground state's."}, "notes": ["The gradients are for atoms at rest. Vzz is the tensor's principal value of largest size. A coupling is the size of eQVzz/h, for the isotope's tabulated quadrupole moment Q (Stone, IAEA, INDC(NDS)-0833, 2021).", "Spin–orbit coupling is left out, which can move the gradients at and beside Lu and Ir. In our tests it moved some heavy elements' by next to nothing, and Bi's in Bi₂Se₃ by over half.", "The remaining notes are on the crystal's structure and ground state.", "A real form can lie above another if it is made at high pressure or temperature. DFT can also misrank two forms, as r²SCAN puts rutile above anatase, and hcp Co above bcc."], "caution": "The crystal's structure or ground state is in some doubt; see the notes after the results.", "values": {"sites": {"Lu": {"Vzz_1e21_V_per_m2": 0.0}, "Ir": {"Vzz_1e21_V_per_m2": -21.8, "asymmetry": 0.0, "Vzz_axis": "along ⟨111⟩", "isotope": "191Ir", "quadrupole_coupling_size_MHz": 430, "highest_NQR_line_MHz": 215}}}, "structure": {"origin_choice": 2, "cell": {"a": 7.463}, "sites": [["Lu", "8a", 0.125, 0.125, 0.125], ["Ir", "16d", 0.5, 0.5, 0.5]], "relaxed_in": "r²SCAN", "starting_structure": "a measured one from the Crystallography Open Database"}, "ground_state": {"method": "r²SCAN", "program": "dft", "energy_above_hull_meV_per_atom": 21, "magnetic_order": "none"}, "notes_on_the_results": {"notes": ["Among the atoms of Ir, Vzz lies along 4 different directions.", "By Löwdin's projections in the DFT code, Ir's d orbitals hold 7.96 electrons, and dxy + dx²−y² − (dxz + dyz)/2 − dz² is +0.24, with z along the axis of Vzz. These counts move charge from anions to cations, so they compare only between sites with like neighbours, and to about 0.03 electron. A positive imbalance makes Vzz more positive, but uneven p orbitals, which aren't counted, often outweigh it.", "The gradient at Ir is less sure than the known error says.", "The remaining notes are on the crystal's structure and ground state.", "The crystal lies 21 meV per atom above another structure of this formula, one from OQMD in space group P6_3/mmc.", "Spin–orbit coupling takes the ground state's density of states at the Fermi level from 0.55 to 0.68 per eV per atom."]}, "run_times": {"this_property": ["r²SCAN single point with electric field gradients (6 atoms, 16×16×16 k-mesh): 36 s on 4 vCPUs (Intel Xeon).", "r²SCAN single point with electric field gradients on a coarser k-mesh as a check (6 atoms, 12×12×12 k-mesh): 22 s on 4 vCPUs (Intel Xeon).", "r²SCAN single point (6 atoms, 1,024 k-points): 11 s on 4 vCPUs (AMD EPYC).", "Together these used 4.6 vCPU-minutes."]}}